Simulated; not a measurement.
{"formula": "Li6CrO5Br", "space_group": "I-4m2", "property": "refractive index and optical absorption", "method": {"name": "r²SCAN+U by independent particles, moved to HSE06's gap, without excitons, local fields, phonons or spin–orbit coupling", "program": "dft", "known_error": "We have no test on magnets, and in our tests on 54 other crystals with direct gaps over 1.2 eV, it missed the refractive index measured below the gap by 3% on average."}, "notes": ["HSE06 can hold up moments and open a false gap in a compound that is really a metal, as many with one d electron or a mixed valence are.", "The onsets share the error of HSE06's gap. In our tests on 44 magnetic insulators of 3d metals, HSE06 missed the measured gap, mostly an edge of absorption, by 0.7 eV on average, and was usually too wide.", "Coordinates of k are in the reciprocal axes of the conventional cell.", "The remaining notes are on the crystal's structure and ground state.", "r²SCAN+U can choose the wrong magnetic order, or give one to a crystal that really has none.", "With a U, an order of the d orbitals can distort a crystal far more than it really does."], "caution": "Some of these results are doubtful; see the notes after them.", "structure": {"cell": {"a": 5.96, "c": 8.413}, "sites": [["Li", "4e", 0, 0, 0.2349], ["Li", "8g", 0.2317, 0.2317, 0], ["Cr", "2c", 0, 0.5, 0.25], ["Br", "2d", 0, 0.5, 0.75], ["O", "2a", 0, 0, 0], ["O", "8i", 0.2706, 0, 0.6308]], "relaxed_in": "r²SCAN+U (U = 1 eV on Cr)", "starting_structure": "a calculated one, made by putting other elements into a structure from the Materials Project or the Crystallography Open Database and relaxing it with the learned potential PET-OMat"}, "values": {"refractive_index_at_long_wavelengths": 1.8, "electronic_permittivity": 3.25, "refractive_index_at_589_nm": 1.85, "refractive_index_at_589_nm_by_polarisation": {"across c": 1.86, "along c": 1.85}, "abbe_number": null, "onset_of_direct_absorption_at_1_per_μm_eV": 2.46, "onset_above_band_gap_eV": 0.13, "onset_of_direct_absorption_at_10_per_μm_eV": 4.15, "direct_absorption_at_589_nm_per_μm": 0, "efficiency_of_an_ideal_solar_cell_0.5_μm_thick_by_direct_absorption_percent": 6.3}, "ground_state": {"method": "r²SCAN+U", "program": "dft", "energy_above_hull_meV_per_atom": 7, "magnetic_order": "ferromagnetic", "kind_of_order_is_decided_in_this_method": false}, "notes_on_the_results": {"notes": ["Every transition is moved up by 1.80 eV, which makes the least direct gap 2.46 eV, as in HSE06. The band gap in HSE06 is 2.33 eV, and without phonons nothing is absorbed between the two.", "The transition across r²SCAN+U's least direct gap, at the zone-boundary point k = (0, 0, 1), is forbidden or nearly so: its Kane energy 2|p|²/m is under 0.01 eV. No transition at that point up to 3.0 eV higher has a mean Kane energy of 1 eV.", "Some polarisation reaches 1 per μm at 2.46 eV, and at 2.63 eV all of them do, a spread of 0.17 eV. By axis, it is first reached at 2.46 eV across c and 2.63 eV along c.", "Up to 9 eV, the mean ε₂, smoothed by 0.1 eV, has 6 peaks, of which the lowest in energy and the most prominent are 0.31 at 2.6 eV, 1.7 at 5.4 eV, 1.8 at 6.4 eV and 3.4 at 7.7 eV.", "The mean index rises by 0.0341 from 656 to 486 nm, for an Abbe number of 25.1, which doesn't count, since the crystal absorbs at or near those wavelengths.", "Sunlight (AM1.5G) offers 8.5 mA/cm² above the band gap of 2.33 eV, of which a film 500 nm thick on a mirror, with no reflection at its front, absorbs 3.4 by direct transitions. With only the radiative loss of a perfect absorber with that gap, a film's efficiency would be 6.3%. That is as uncertain as the absorption near the edge.", "The shift exceeds the gap that it corrects, so the strength of the absorption near the edge is uncertain. Where that absorption is strong, the index is uncertain too, even at long wavelengths. In a magnet one shift for all transitions is crude, and those within an ion's own shell, which colour many such crystals, are missing.", "The remaining notes are on the crystal's structure and ground state.", "The crystal's structure is within 0.1 Å of space group F-43m.", "The crystal's relaxation began in space group F-43m with 13 atoms in the primitive cell, and didn't keep that symmetry.", "The magnetic order is undecided, since the lowest states are too close to rank with confidence.", "The gap depends on the order: in r²SCAN+U and on the same k-points, another state, with opposed spins and no net moment, has a gap that is 0.08 eV wider.", "In our tests on oxides of tetravalent or pentavalent Cr, so narrow a gap in r²SCAN with a U was typically a quarter of HSE06's. So it may be several times too narrow, though the only one that we could set against measurement was too wide."]}, "run_times": {"this_property": ["HSE06 single point with band energies (13 atoms, 75 k-points, bands at 5 k-points, spin-polarised): 58 s on 16 vCPUs (Intel Xeon).", "r²SCAN+U single point with independent-particle optics (13 atoms, 384 k-points, 192-point k-mesh for the optics, 75 bands, k·p interpolation between the k-points, spin-polarised): 2.4 min on 4 vCPUs (Intel Xeon).", "r²SCAN+U single point with independent-particle optics (13 atoms, 384 k-points, 1 k-point for the optics, 22 empty bands, spin-polarised): 73 s on 4 vCPUs (Intel Xeon).", "Together these used 30 vCPU-minutes."]}}